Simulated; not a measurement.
{"formula": "Sc2Os5B4", "space_group": "Pbam", "property": "Bader charges", "method": {"name": "r²SCAN, with Bader's analysis of the density", "program": "our DFT code", "known_error": "In our tests on over 100 crystals, our DFT code's and VASP's mean charges of an element differed by 0.01 e in the median, and by about 0.3 e at most, in perchlorates, where our DFT code's match a calculation with all the electrons."}, "notes": ["Sites are numbered by element in the order of the structure's list, and are given only where an element's atoms differ by 0.05 e or more.", "A Bader charge is not an oxidation state: in a salt it's usually smaller, and in an alloy it also counts how the atoms share the space.", "Our own script averages the atoms' charges, and gives any maximum of the density on a bond between two like atoms of a non-metal or metalloid to those atoms.", "Electrons between the atoms, as in an electride, count as an atom's unless the density has a maximum there.", "The values leave out spin–orbit coupling."], "values": {"mean_charges_e": {"Sc": 1.6, "Os": -0.43, "B": -0.27}, "charges_of_unlike_sites_e": {"Os1": -0.58, "Os2": -0.6, "Os3": -0.18, "B1": -0.21, "B2": -0.32}, "mean_basin_volumes_Å3": {"Sc": 9.0, "Os": 16.4, "B": 7.4}}, "structure": {"cell": {"a": 8.511, "b": 10.107, "c": 3.012}, "sites": [["Sc", "4g", 0.1559, 0.1806, 0], ["Os", "2b", 0, 0, 0.5], ["Os", "4h", 0.0959, 0.7382, 0.5], ["Os", "4h", 0.1587, 0.4521, 0.5], ["B", "4g", 0.0382, 0.5899, 0], ["B", "4g", 0.1484, 0.8984, 0]], "relaxed_in": "r²SCAN", "starting_structure": "a calculated one from the Materials Project"}, "ground_state": {"method": "r²SCAN", "program": "our DFT code", "energy_above_hull_meV_per_atom": 11, "magnetic_order": "none"}, "run_times": {"this_property": ["Our DFT code, r²SCAN single point with Bader charges (22 atoms, 360 k-points): 35 s on 16 vCPUs (AMD EPYC)."]}}